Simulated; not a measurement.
{"formula": "Ba3Zn8", "space_group": "Immm", "property": "plasma frequency and Fermi velocity", "method": {"name": "r²SCAN", "program": "The DFT code and BoltzTraP2 26.3.1", "known_error": "In our tests on 28 metals, its plasma frequencies missed the measured ones by 13% in the median and were mostly too high, most of all in the magnets Fe and FeSn, at 1.7 and 2.6 times the measured."}, "notes": ["BoltzTraP2 interpolated the bands from 963 irreducible k-points. The sums over the Fermi surface are at 300 K, without spin–orbit coupling. The plasma frequency is Drude's, unscreened. All electrons are taken to have one mean free path λ, which isn't calculated. Correlations that make electrons heavier are left out."], "structure": {"cell": {"a": 4.556, "b": 4.562, "c": 26.802}, "sites": [["Ba", "2a", 0, 0, 0], ["Ba", "4j", 0.5, 0, 0.3479], ["Zn", "4i", 0, 0, 0.2494], ["Zn", "4i", 0, 0, 0.4492], ["Zn", "4j", 0.5, 0, 0.1013], ["Zn", "4j", 0.5, 0, 0.2024]], "relaxed_in": "r²SCAN", "starting_structure": "a calculated one from the Alexandria database"}, "values": {"plasma_frequency_eV": 3.62, "rms_fermi_velocity_1e5_m_per_s": 4.32, "resistivity_times_mean_free_path_1e-16_ohm_m2": 17.7, "lowest_plasma_frequency_eV": 3.04, "highest_plasma_frequency_eV": 3.94, "resistivity_times_mean_free_path_along_best_axis_1e-16_ohm_m2": 14.2, "resistivity_times_mean_free_path_along_worst_axis_1e-16_ohm_m2": 28.0}, "ground_state": {"method": "r²SCAN", "program": "dft", "energy_above_hull_meV_per_atom": 43, "magnetic_order": "none"}, "notes_on_the_results": {"notes": ["The plasma frequency is 3.94 eV along a, 3.81 along b and 3.04 along c, with a root mean square of 3.62. On their own k-mesh, these sums have 0.68 states per eV and atom at the Fermi level.", "The resistivity times λ is 14.2 × 10⁻¹⁶ Ω m² along a, 15.8 along b and 28.0 along c, with a harmonic mean of 17.7."]}, "run_times": {"this_property": ["r²SCAN single point with band energies, 7 runs (11 atoms, 144 k-points): from 10 s (bands at 57 k-points) to 43 s (bands at 963 k-points) on 16 vCPUs (AMD EPYC), summing to 2.8 min.", "BoltzTraP2, band interpolation and Boltzmann transport, 4 runs (11 atoms, 10 bands): from 3 s (57 irreducible k-points) to 11 s (963 irreducible k-points) on 4 vCPUs, summing to 24 s.", "Together these used 47 vCPU-minutes."]}}